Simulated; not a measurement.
{"formula": "MgCd3O4", "space_group": "Pmmm", "property": "point defect", "of": {"defect": "interstitial O"}, "method": {"name": "r²SCAN supercell at one k-point, searched from several starting structures in PBEsol, corrected for its size, and set against HSE06's band edges", "program": "VASP 6.6.1, with our DFT code for the band edges and the permittivity, and pydefect 0.10.1 for the correction"}, "notes": ["Charges from 0 to −2 were calculated, in a supercell of 80 atoms whose images lie 10.3 Å apart. There, at one mean-value k-point, away from Γ, VASP relaxed nine defect structures with PBEsol, and then, with r²SCAN, the best at each charge that the defect held. A relaxation stops, often at its first step in the second functional, once it is predicted to gain under 4 meV more in the first or 8 meV in the second, and that gain is counted. One that runs out of steps may have up to 50 meV left. The size correction (after Kumagai and Oba) uses a static permittivity of 17 to 71 by axis.", "Only its likeliest places were calculated, so a lower one may have been missed. Only the nearest neighbours are listed, so longer bonds may be left out.", "The remaining notes are on the crystal's structure and ground state.", "The gap of an oxide of Zn, Cd, In or tetravalent Sn in r²SCAN is often half the real one."], "caution": "Some of these results are doubtful; see the notes after them.", "structure": {"cell": {"a": 3.233, "b": 4.614, "c": 6.56}, "sites": [["Mg", "1a", 0, 0, 0], ["Cd", "1c", 0, 0, 0.5], ["Cd", "2t", 0.5, 0.5, 0.2448], ["O", "1e", 0, 0.5, 0], ["O", "1g", 0, 0.5, 0.5], ["O", "2s", 0.5, 0, 0.2247]], "relaxed_in": "r²SCAN", "starting_structure": "a calculated one from the Open Quantum Materials Database"}, "values": {"host_band_gap_eV": 1.29, "stable_charges": [0], "further_charges_may_be_stable": true, "transition_levels": [], "formation_energy_with_fermi_level_at_valence_band_top_eV": {"0": 2.18, "-1": 4.29}, "formation_energy_with_fermi_level_in_mid_gap_eV": 2.18, "growth_for_these_energies": {"favours_the_defect": "most", "chemical_potentials_from_elements_at_0_K_eV": {"O": -1.1}, "in_equilibrium_with": ["the phases into which the crystal would decompose, in its place", "O₂ gas at 1000 K and 1 bar"]}, "opposite_growth": {"chemical_potentials_from_elements_at_0_K_eV": {"O": -2.51}, "in_equilibrium_with": ["the phases into which the crystal would decompose, in its place", "elemental Cd", "solid CdO from the Materials Project"], "adds_to_formation_energy_eV": 1.41}}, "ground_state": {"method": "r²SCAN", "program": "our DFT code", "energy_above_hull_meV_per_atom": 66, "magnetic_order": "none"}, "notes_on_the_results": {"notes": ["Aligned by the mean electrostatic potential, HSE06's valence-band top lies 0.72 eV below r²SCAN's, and its conduction-band bottom 0.12 eV above r²SCAN's, whose gap is 0.44 eV with the supercell's settings. Unless it is said below, a deep level stays put while those edges move, so its depth changes by that edge's shift.", "The defect is neutral at every Fermi level, with no level in the gap.", "At a charge of 0, it has 1 O at 1.48 Å, and one O atom has moved 0.7 Å away from it.", "These energies put the crystal 66 meV per atom above its competing phases of other formulas, so it is taken as level with them, which narrows the chemical potentials' range or fixes them. From its element at 0 K, whatever else that would form, it costs 1.10 eV less.", "No run was made at a positive charge, since the search stops where PBEsol shows no level of the defect's own for more holes, so such a state isn't ruled out.", "With the Fermi level at the valence-band top, the formation energy is 6.19 eV at a charge of −2. By these runs that charge is never stable, and in a larger cell the defect may not keep it.", "O₂ is taken as no richer than at 1000 K and 1 bar, and all else is at 0 K. No growth is in equilibrium with so unstable a crystal. Its own atoms' chemical potentials are on average 0.07 eV higher than those that are used, and one element's may be many times that, which would shift the formation energies, but not the levels.", "Another form of this crystal is 5 meV per atom lower, so this one may be unstable to a distortion that this supercell can't hold."], "on_the_method": {"known_error": "This sort of defect wasn't checked systematically, but donors' levels deeper than 0.1 eV were 0.4 eV from measured ones on average, and anion vacancies' 0.6 eV; formation energies were 0.5 eV off for Schottky and Frenkel pairs, nearly all in halides, and a like calculation of neutral oxygen vacancies was 0.8 eV off."}}, "run_times": {"this_property": ["Our DFT code, r²SCAN single point (8 atoms, 96 k-points): 7 s on 4 vCPUs (Intel Xeon).", "Our DFT code, HSE06 single point with band energies (8 atoms, 144 k-points, bands at 3 k-points): 56 s on 16 vCPUs (Intel Xeon).", "Our DFT code, r²SCAN single point with band energies (8 atoms, 250 k-points, bands at 4 k-points): 12 s on 4 vCPUs (Intel Xeon).", "Our DFT code, r²SCAN DFPT Γ-point phonons, permittivity and Born charges with their ground state (8 atoms, 360 k-points, further k-points of its own for the field's response): 77 s on 16 vCPUs (Intel Xeon).", "Our DFT code, r²SCAN DFPT Γ-point phonons with their ground state (8 atoms, 1,540 k-points): 74 s on 16 vCPUs (Intel Xeon).", "pydefect, finite-size charge corrections, 6 runs: 2 to 3 s each on 4 vCPUs (AMD EPYC), summing to 14 s.", "Its runs, timed or not, include those on the perfect crystal, and any on an element, but not those behind its hull of competing phases."]}}